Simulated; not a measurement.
{"formula": "SrReO4Cl", "space_group": "C2/m", "property": "band gap", "method": {"name": "HSE06, without phonons or spin–orbit coupling, but for the values that name the coupling", "program": "dft", "known_error": "In our tests on 25 oxides of early transition metals to which it gave 2 to 4 eV, HSE06 missed the measured gap, mostly an edge of absorption, by 0.4 eV on average, and was usually too wide."}, "notes": ["HSE06's band edges were sought on its k-mesh, at points where the ground state's bands lie at or near their edges, and where its own levels pointed to a narrower gap. So a place that symmetry doesn't fix is usually taken from those bands, and is only rough.", "The change that spin–orbit coupling makes to the gap is from HSE06 made self-consistent with it.", "Coordinates of k are in the reciprocal axes of the conventional cell."], "caution": "The crystal's structure or ground state is in some doubt; see the notes after the results.", "structure": {"cell": {"a": 10.59, "b": 7.813, "c": 7.271, "beta": 105.71}, "sites": [["Sr", "4i", 0.2109, 0, 0.1275], ["Re", "4i", 0.3653, 0, 0.7402], ["O", "4i", 0.3008, 0, 0.4965], ["O", "4i", 0.466, 0, 0.2077], ["O", "8j", 0.185, 0.3219, 0.156], ["Cl", "4i", 0.0256, 0, 0.7604]], "relaxed_in": "r²SCAN", "starting_structure": "a calculated one, made by putting other elements into a structure from the Materials Project or the Crystallography Open Database and relaxing it with the learned potential PET-OMat"}, "values": {"band_gap_eV": 3.49, "gap_type": "indirect", "valence_top_at": "zone-boundary point k = (1, 0, 0)", "conduction_bottom_at": "zone-boundary point k = (0, 0, 0.5)", "least_direct_gap_eV": 3.71, "least_direct_gap_at": "near k = (0.18, 0.04, 0.11)", "band_gap_with_spin_orbit_eV": 3.47, "least_direct_gap_with_spin_orbit_eV": 3.69}, "ground_state": {"method": "r²SCAN", "program": "dft", "energy_above_hull_meV_per_atom": 40, "band_gap_eV": 2.63, "band_gap_with_spin_orbit_eV": 2.6, "magnetic_order": "none"}, "notes_on_the_results": {"notes": ["The remaining notes are on the crystal's structure and ground state.", "The crystal lies 40 meV per atom above another structure of this formula, one built by analogy with a form of PbReO₄Cl, in space group Pmn2_1."]}, "run_times": {"this_property": ["HSE06 single point with band energies, 2 runs (14 atoms): 15 s (18 k-points, bands at 3 k-points) and 20 s (30 k-points, bands at 6 k-points) on 16 vCPUs (Intel Xeon).", "HSE06+SOC single point with band energies (14 atoms, 18 k-points, bands at 3 k-points): 2.8 min on 16 vCPUs (Intel Xeon).", "Together these used 54 vCPU-minutes."]}}